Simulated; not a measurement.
{"material": "Hf0.5Zr0.5O2 with Mg on 3.12% of the cation sites and compensating vacancies on 1.56% of the O sites, as a (001) film at +1% biaxial strain", "series": ["Hf0.5Zr0.5O2 with 1 X on cation sites and 1 anion vacancy, in a cell of 32 formula units, as a (001) film at +1% strain: the element X changes", "Hf0.5Zr0.5O2 with 1 Mg on cation sites and 1 anion vacancy, in a cell of 32 formula units, as a (001) film: the strain changes", "Fluorite oxides with 1 Mg on cation sites and 1 anion vacancy, in a cell of 32 formula units, as a (001) film at +1% strain: the host changes"], "method": "Plane-wave PAW DFT in our DFT code, with static nuclei, in a neutral periodic cell of 32 formula units, Zr16Hf15MgO63. Structures were searched with the learned potential PET-MAD, which also proposed the steps, and relaxed on r²SCAN+rVV10's forces at the k-point (¼, ¼, ¼). Values in r²SCAN, PBEsol and LDA are each relaxed again in that functional, on its own lattice, and HSE06's are single points on the r²SCAN+rVV10 structures. Energies, gaps and charges are taken on four k-points that include Γ, after a search for lower electronic states, which also tries spin in the main method, and in the others if the gap is narrow. A gap is between the last filled and the first empty level there, a defect's included. The smooth cutoff is centred at 570 eV, or 510 eV in HSE06. The film is a bulk cell with no surfaces, whose plane is held at this strain from the same composition's stress-free polar phase (positive is tensile). It can stretch and shear out of that plane. The polar phase's long axis is a, its polar and spacer layers alternate along b, and its polar axis is c. Space groups are those of the pure oxides. Each phase was tested for a plateau by relaxing its atoms further, towards 0.001 eV/Å, and then its cell if they moved, and any fall of over 0.5 meV per formula unit was kept. The cations are in one fixed quasi-random arrangement. Coordinations are Hoppe's effective ones, with their weighted bond lengths. PET-MAD tried each compensating vacancy or guest anion on each site in turn, separately in each stress-free phase. The search for the tetragonal phase leans against forms in which Hf and Zr lose their eighth bond, and of two searches for a sevenfold phase, one that keeps it whole is preferred to one that half collapses. Each rival phase is clamped to the same plane, in the lowest of the orientations that fit it best. The polar phase has the film's named orientation, and is listed again in its own lowest one, which is the fair match for its rivals. Lattices are in the first one's axes. The orientations that are tried follow the pure phase's shape and symmetry, so with dopants or vacancies an untried one can lie lower. The other methods keep the main one's orientations, which needn't be their lowest, as the functionals differ in how far they favour a denser one. A phase that wasn't found may last in an orientation that fits less well. Two cells' levels are lined up by the mean electrostatic potential at their O atoms. There is no vibrational, surface or interface energy.", "known_errors": ["The checks against measurements give mean differences, for r²SCAN+rVV10 unless another method is named. Our marks were set beforehand. A value's is in brackets, and changes between compositions or stresses have to be within 50% of their size, with 80% going the right way.", "The polar phase's lattice constants, against measured ones of HfO2 with Ce, Y or Zr and of ZrO2: 0.6% off on 16 values (mark 1%). This met our marks.", "The HSE06 gap, against a film of Hf0.5Zr0.5O2: 6% too high on 1 value (mark 10%). This met our marks.", "The tetragonal phase's energy over the monoclinic's at 0 K, against the heats of that change in hot HfO2 and ZrO2: 28% too high on 2 values (mark 30%); the change is 98% off. This missed our marks.", "Whether the dopants with which one lab found a high remanent polarisation (Y, La, Sr, Ba, Nd, Sm and Er) favour polar over monoclinic HfO2, at 6.25%, more than those with a low one (Al, Ga, In, Mg, Co and Ni): 42 of 42 pairs go the right way. This met our marks. The order within either group wasn't tested.", "Which way HfO2's phases move with more Y, Sr, Ba, Mg or Ce, against experiment: 5 of 6 go the right way. This met our marks. The wrong one is Mg's.", "Other dopants weren't checked, nor the effects of vacancies or strain.", "VASP's r²SCAN+rVV10 differs by 6% on 23 energies (of 36 meV per formula unit on average).", "In undoped crystals, on 33 energies (of 47 meV per formula unit on average), the differences from the RPA are 6% for r²SCAN+rVV10, 33% for r²SCAN, 13% for PBEsol, 35% for LDA and 50% for HSE06.", "A doped cell's stress-free phases are searched twice, the second time harder. So a lower form may remain.", "Another quasi-random arrangement of the dopants changed 84 energies between phases by 24% on average, and 28 meV per formula unit at most."], "doubts": ["Some of these results are doubtful; see the notes after them."], "energy_over_the_polar_phase_meV_per_formula_unit": {"monoclinic (P2₁/c)": {"r²SCAN+rVV10": -36.8, "r²SCAN": -49.0, "PBEsol": -52.8, "LDA": -43.0, "HSE06": -58.1, "methods_agree_on_the_sign": "yes"}, "antipolar orthorhombic (Pbca)": {"r²SCAN+rVV10": -17.5, "r²SCAN": -12.8, "PBEsol": -14.9, "LDA": -17.5, "HSE06": -9.0, "methods_agree_on_the_sign": "yes"}, "tetragonal (P4₂/nmc)": {"r²SCAN+rVV10": 44.8, "r²SCAN": 44.8, "PBEsol": 43.1, "LDA": 40.1, "HSE06": 44.5, "methods_agree_on_the_sign": "yes"}, "best-oriented polar": {"r²SCAN+rVV10": -5.6, "r²SCAN": -5.5, "PBEsol": -5.3, "LDA": -5.3, "HSE06": -4.4, "methods_agree_on_the_sign": "yes"}}, "lowest_of_these": {"r²SCAN+rVV10": "monoclinic", "r²SCAN": "monoclinic", "PBEsol": "monoclinic", "LDA": "monoclinic", "HSE06": "monoclinic"}, "changes": {"from": "Hf0.5Zr0.5O2 with Mg on 3.12% of the cation sites and compensating vacancies on 1.56% of the O sites, as a (001) film at 0% biaxial strain", "the monoclinic (P2₁/c) phase's energy over that of the polar phase in the film's named orientation, in meV per formula unit": {"r²SCAN+rVV10": -4.4, "r²SCAN": -3.1, "PBEsol": -4.8, "LDA": -6.0, "HSE06": -3.8, "methods_agree_on_the_sign": "yes"}, "the antipolar orthorhombic (Pbca) phase's energy over that of the polar phase in the film's named orientation, in meV per formula unit": {"r²SCAN+rVV10": -5.5, "r²SCAN": -4.4, "PBEsol": -5.3, "LDA": -6.2, "HSE06": -2.2, "methods_agree_on_the_sign": "yes"}, "the tetragonal (P4₂/nmc) phase's energy over that of the polar phase in the film's named orientation, in meV per formula unit": {"r²SCAN+rVV10": 1.3, "r²SCAN": -0.6, "PBEsol": 1.3, "LDA": 6.5, "HSE06": 0.5, "methods_agree_on_the_sign": "too close to tell"}, "the best-oriented polar phase's energy over that of the polar phase in the film's named orientation, in meV per formula unit": {"r²SCAN+rVV10": -5.6, "r²SCAN": -5.5, "PBEsol": -5.3, "LDA": -5.3, "HSE06": -4.4, "methods_agree_on_the_sign": "yes"}, "the polar phase's gap, in eV": {"r²SCAN+rVV10": -0.03, "r²SCAN": -0.03, "PBEsol": -0.01, "LDA": -0.02, "HSE06": -0.03, "methods_agree_on_the_sign": "too close to tell"}, "the polar phase's last filled and first empty levels, in eV": {"HSE06": [-0.01, -0.04]}}, "phases": {"polar orthorhombic (Pca2₁)": {"search": "PET-MAD relaxed 17 starts, of which 17 kept this phase, and r²SCAN+rVV10 refined 1.", "r²SCAN+rVV10": {"a_b_c_A": [5.294, 5.088, 5.045], "angles_deg": [89.8, 90.1, 90.0], "volume_per_cation_site_A3": 33.97, "by_element": {"Mg": {"coordination": 5.3, "bond_A": 2.101, "bader_charge_e": 1.77}, "Hf": {"coordination": 6.7, "bond_A": 2.134, "bader_charge_e": 2.73}, "Zr": {"coordination": 6.6, "bond_A": 2.149, "bader_charge_e": 2.69}, "O": {"coordination": 3.4, "bond_A": 2.141, "bader_charge_e": -1.36}}, "mean_anion_shifts_from_fluorite_A": {"tetragonal_along_a": 0.354, "polar_along_c": 0.262, "antipolar_along_c": 0.264}, "mean_stress_in_the_plane_GPa": 4.3, "rms_shift_from_the_pure_phase_A": 0.09}, "r²SCAN": {"a_b_c_A": [5.31, 5.1, 5.061], "angles_deg": [89.8, 90.0, 90.0]}, "PBEsol": {"a_b_c_A": [5.286, 5.083, 5.037], "angles_deg": [89.8, 90.1, 90.0]}, "LDA": {"a_b_c_A": [5.24, 5.046, 4.993], "angles_deg": [89.8, 90.1, 90.0]}, "gap_eV": {"r²SCAN+rVV10": 4.07, "r²SCAN": 4.14, "PBEsol": 3.66, "LDA": 3.63, "HSE06": 5.23}, "lowest_sites_found": [{"what": "anion vacancy", "bonded_sites": ["Hf", "Mg", "Zr"], "nearest_dopant_A": 2.0}]}, "monoclinic (P2₁/c)": {"search": "PET-MAD relaxed 22 starts, of which 22 kept this phase, and r²SCAN+rVV10 refined 4.", "r²SCAN+rVV10": {"a_b_c_A": [5.294, 5.088, 5.229], "angles_deg": [99.1, 90.0, 90.0], "volume_per_cation_site_A3": 34.77, "by_element": {"Mg": {"coordination": 5.7, "bond_A": 2.128, "bader_charge_e": 1.77}, "Hf": {"coordination": 6.7, "bond_A": 2.131, "bader_charge_e": 2.72}, "Zr": {"coordination": 6.7, "bond_A": 2.143, "bader_charge_e": 2.68}, "O": {"coordination": 3.4, "bond_A": 2.138, "bader_charge_e": -1.36}}, "mean_stress_in_the_plane_GPa": 3.1}, "r²SCAN": {"a_b_c_A": [5.31, 5.1, 5.259], "angles_deg": [99.3, 90.0, 90.0]}, "PBEsol": {"a_b_c_A": [5.286, 5.083, 5.239], "angles_deg": [99.4, 90.0, 90.0]}, "LDA": {"a_b_c_A": [5.24, 5.046, 5.192], "angles_deg": [99.4, 90.0, 90.0]}, "gap_eV": {"r²SCAN+rVV10": 4.32, "r²SCAN": 4.3, "PBEsol": 3.75, "LDA": 3.75, "HSE06": 5.42}, "last_filled_and_first_empty_levels'_shifts_from_the_polar_phase_eV": {"HSE06": [-0.05, 0.14]}, "lowest_sites_found": [{"what": "anion vacancy", "bonded_sites": ["Hf", "Mg", "Zr"], "nearest_dopant_A": 2.1}]}, "antipolar orthorhombic (Pbca)": {"search": "PET-MAD relaxed 18 starts, of which 18 kept this phase, and r²SCAN+rVV10 refined 2.", "r²SCAN+rVV10": {"a_b_c_A": [5.294, 5.088, 4.981], "angles_deg": [90.0, 89.6, 90.0], "volume_per_cation_site_A3": 33.54, "by_element": {"Mg": {"coordination": 5.9, "bond_A": 2.137, "bader_charge_e": 1.77}, "Hf": {"coordination": 6.7, "bond_A": 2.132, "bader_charge_e": 2.73}, "Zr": {"coordination": 6.8, "bond_A": 2.153, "bader_charge_e": 2.69}, "O": {"coordination": 3.4, "bond_A": 2.141, "bader_charge_e": -1.36}}, "mean_stress_in_the_plane_GPa": 2.9}, "r²SCAN": {"a_b_c_A": [5.31, 5.1, 4.994], "angles_deg": [90.0, 89.6, 90.0]}, "PBEsol": {"a_b_c_A": [5.286, 5.083, 4.975], "angles_deg": [90.0, 89.6, 90.0]}, "LDA": {"a_b_c_A": [5.24, 5.046, 4.935], "angles_deg": [90.0, 89.6, 90.0]}, "gap_eV": {"r²SCAN+rVV10": 4.31, "r²SCAN": 4.36, "PBEsol": 3.83, "LDA": 3.81, "HSE06": 5.46}, "last_filled_and_first_empty_levels'_shifts_from_the_polar_phase_eV": {"HSE06": [-0.11, 0.12]}, "lowest_sites_found": [{"what": "anion vacancy", "bonded_sites": ["Hf", "Hf", "Mg"], "nearest_dopant_A": 2.0}]}, "tetragonal (P4₂/nmc)": {"search": "PET-MAD relaxed 1 start, of which 0 kept this phase, and r²SCAN+rVV10 refined 1.", "r²SCAN+rVV10": {"a_b_c_A": [5.294, 5.088, 5.049], "angles_deg": [88.7, 89.6, 90.0], "volume_per_cation_site_A3": 33.99, "by_element": {"Mg": {"coordination": 4.5, "bond_A": 2.06, "bader_charge_e": 1.77}, "Hf": {"coordination": 6.3, "bond_A": 2.126, "bader_charge_e": 2.73}, "Zr": {"coordination": 6.3, "bond_A": 2.145, "bader_charge_e": 2.69}, "O": {"coordination": 3.2, "bond_A": 2.135, "bader_charge_e": -1.36}}, "mean_stress_in_the_plane_GPa": 4.5, "rms_shift_from_the_pure_phase_A": 0.2, "share_of_Hf_and_Zr_with_eight_bonds_of_those_that_vacancies_allow": 0.55}, "r²SCAN": {"a_b_c_A": [5.31, 5.1, 5.063], "angles_deg": [88.6, 89.5, 90.0]}, "PBEsol": {"a_b_c_A": [5.286, 5.083, 5.042], "angles_deg": [88.6, 89.6, 90.0]}, "LDA": {"a_b_c_A": [5.24, 5.046, 4.999], "angles_deg": [88.5, 89.7, 90.0]}, "gap_eV": {"r²SCAN+rVV10": 4.46, "r²SCAN": 4.48, "PBEsol": 3.98, "LDA": 3.98, "HSE06": 5.59}, "last_filled_and_first_empty_levels'_shifts_from_the_polar_phase_eV": {"HSE06": [-0.09, 0.28]}, "lowest_sites_found": [{"what": "anion vacancy", "bonded_sites": ["Hf", "Hf", "Mg", "Zr"], "nearest_dopant_A": 2.1}]}, "non-polar orthorhombic (Pbcn)": {"search": "PET-MAD relaxed 2 starts, of which 0 kept this phase, and r²SCAN+rVV10 refined 1.", "not_found": "In r²SCAN+rVV10 it relaxed to a structure nearer to the polar phase. It ended 0.08 Å rms from the pure polar phase, with 0 atoms over 0.7 Å from its sites, and 6% of the way to another variant of it. That end lies at +1.1 meV per formula unit from the polar phase."}, "best-oriented polar": {"search": "PET-MAD relaxed 18 starts, of which 18 kept this phase, and r²SCAN+rVV10 refined 2.", "r²SCAN+rVV10": {"a_b_c_A": [5.294, 5.088, 5.015], "angles_deg": [89.8, 89.7, 90.0], "volume_per_cation_site_A3": 33.77, "by_element": {"Mg": {"coordination": 5.4, "bond_A": 2.102, "bader_charge_e": 1.77}, "Hf": {"coordination": 6.7, "bond_A": 2.131, "bader_charge_e": 2.73}, "Zr": {"coordination": 6.6, "bond_A": 2.146, "bader_charge_e": 2.69}, "O": {"coordination": 3.4, "bond_A": 2.137, "bader_charge_e": -1.36}}, "mean_stress_in_the_plane_GPa": 2.4}, "r²SCAN": {"a_b_c_A": [5.31, 5.1, 5.029], "angles_deg": [89.8, 89.7, 90.0]}, "PBEsol": {"a_b_c_A": [5.286, 5.083, 5.009], "angles_deg": [89.8, 89.7, 90.0]}, "LDA": {"a_b_c_A": [5.24, 5.046, 4.969], "angles_deg": [89.8, 89.7, 90.0]}, "gap_eV": {"r²SCAN+rVV10": 4.11, "r²SCAN": 4.18, "PBEsol": 3.69, "LDA": 3.67, "HSE06": 5.27}, "last_filled_and_first_empty_levels'_shifts_from_the_polar_phase_eV": {"HSE06": [-0.01, 0.03]}}}, "r²SCAN+rVV10_structure_of_the_polar_phase": {"cell_A": [[10.588, 0.0, 0.0], [0.0, 10.177, 0.0], [-0.014, 0.03, 10.09]], "fractional_positions": {"Mg": "0.0323 0.0290 0.0169", "Hf": "0.0161 0.0086 0.4977; 0.9848 0.2389 0.7507; 0.0171 0.5040 0.4962; 0.9854 0.7443 0.2504; 0.2660 0.2402 0.5002; 0.2673 0.7429 0.4994; 0.4833 0.2420 0.2508; 0.4842 0.2400 0.7485; 0.5106 0.5048 0.0021; 0.5160 0.5074 0.5018; 0.4820 0.7411 0.2510; 0.7372 0.0105 0.7478; 0.7685 0.2391 0.9980; 0.7669 0.2409 0.4992; 0.7474 0.7365 0.0107", "Zr": "0.9860 0.2402 0.2470; 0.0136 0.5113 0.0013; 0.9899 0.7345 0.7327; 0.2326 0.0072 0.2502; 0.2284 0.0084 0.7543; 0.2646 0.2422 0.9980; 0.2348 0.5091 0.2483; 0.2348 0.5052 0.7506; 0.2614 0.7470 0.9979; 0.5162 0.0098 0.9992; 0.5163 0.0098 0.4984; 0.4832 0.7429 0.7494; 0.7394 0.0107 0.2442; 0.7352 0.5032 0.2534; 0.7346 0.5055 0.7540; 0.7636 0.7429 0.4999", "O": "0.1403 0.1495 0.1307; 0.1152 0.1442 0.3781; 0.1339 0.1420 0.6248; 0.1194 0.1543 0.8748; 0.0655 0.4126 0.1787; 0.1825 0.4076 0.4287; 0.0666 0.4079 0.6770; 0.1837 0.4149 0.9328; 0.1328 0.6473 0.1242; 0.1149 0.6437 0.3746; 0.1361 0.6415 0.6212; 0.1088 0.6451 0.8721; 0.0688 0.9093 0.1874; 0.1840 0.9099 0.4332; 0.0642 0.9084 0.6758; 0.1656 0.9050 0.9254; 0.3886 0.1078 0.1244; 0.3653 0.1091 0.3747; 0.3858 0.1082 0.6240; 0.3659 0.1060 0.8743; 0.3192 0.3432 0.1791; 0.4325 0.3417 0.4302; 0.3171 0.3398 0.6787; 0.4330 0.3415 0.9249; 0.3842 0.6075 0.1253; 0.3648 0.6079 0.3756; 0.3859 0.6070 0.6242; 0.3607 0.6093 0.8756; 0.3198 0.8423 0.1773; 0.4327 0.8420 0.4274; 0.3150 0.8407 0.6789; 0.4310 0.8448 0.9271; 0.6364 0.1438 0.1232; 0.6168 0.1446 0.3730; 0.6356 0.1447 0.6239; 0.6153 0.1430 0.8735; 0.5658 0.4072 0.1795; 0.6815 0.4081 0.4314; 0.5673 0.4094 0.6813; 0.6836 0.4124 0.9332; 0.6292 0.6393 0.1309; 0.6125 0.6434 0.3783; 0.6371 0.6418 0.6291; 0.6076 0.6416 0.8809; 0.5729 0.9027 0.1732; 0.6843 0.9092 0.4253; 0.5692 0.9091 0.6776; 0.6942 0.9073 0.9259; 0.8862 0.1116 0.1210; 0.8665 0.1064 0.3736; 0.8856 0.1072 0.6215; 0.8626 0.1119 0.8689; 0.8174 0.3417 0.1761; 0.9300 0.3421 0.4265; 0.8156 0.3409 0.6770; 0.9283 0.3515 0.9211; 0.8805 0.6084 0.1243; 0.8644 0.6081 0.3753; 0.8867 0.6015 0.6234; 0.8632 0.6422 0.8763; 0.8232 0.8437 0.1673; 0.9331 0.8404 0.4291; 0.8217 0.8428 0.6806"}}, "notes_on_the_results": {"doubts": ["The cell that is listed as tetragonal is so only on average. It has distorted with the cell's own period, and only 55% of the Hf and Zr that could have eight bonds keep them. An undistorted tetragonal phase would lie higher."]}, "run_times": ["one phase's search with PET-MAD, and its r²SCAN+rVV10 relaxations in our DFT code, 10 runs (95 atoms): 523 to 2,620 s each on 4 vCPUs (AMD EPYC).", "tighter r²SCAN+rVV10 relaxations of the phases in our DFT code, 6 runs (95 atoms): 79 to 289 s each on 8 vCPUs (AMD EPYC, Intel Xeon).", "one phase's r²SCAN+rVV10 relaxations in our DFT code as a clamped film, with starts and steps from PET-MAD, 6 runs (95 atoms): 133 to 609 s each on 8 vCPUs (AMD EPYC, AMD EPYC 9755, Intel Xeon).", "r²SCAN+rVV10 single points in our DFT code, with a search for lower electronic states and Bader charges (95 atoms): 2,836 s on 8 vCPUs (Intel Xeon).", "the phases, bands and saddle relaxed again in r²SCAN, in our DFT code, with steps from PET-MAD (95 atoms): 7,552 s on 8 vCPUs (Intel Xeon).", "tighter r²SCAN relaxations of the phases in our DFT code (95 atoms): 475 s on 8 vCPUs (Intel Xeon).", "r²SCAN single points in our DFT code, with a search for lower electronic states (95 atoms): 883 s on 8 vCPUs (AMD EPYC).", "the phases, bands and saddle relaxed again in PBEsol, in our DFT code, with steps from PET-MAD (95 atoms): 3,659 s on 8 vCPUs (Intel Xeon).", "tighter PBEsol relaxations of the phases in our DFT code (95 atoms): 322 s on 8 vCPUs (Intel Xeon).", "PBEsol single points in our DFT code, with a search for lower electronic states (95 atoms): 311 s on 8 vCPUs (Intel Xeon).", "the phases, bands and saddle relaxed again in LDA, in our DFT code, with steps from PET-MAD (95 atoms): 3,556 s on 8 vCPUs (Intel Xeon).", "tighter LDA relaxations of the phases in our DFT code (95 atoms): 297 s on 8 vCPUs (Intel Xeon).", "LDA single points in our DFT code, with a search for lower electronic states (95 atoms): 184 s on 8 vCPUs (AMD EPYC).", "HSE06 single points in our DFT code, with a search for lower electronic states, 3 runs (95 atoms): 14 to 87 s each on one H100."]}